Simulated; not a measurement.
{"formula": "Sr2TmWO6", "space_group": "C2/m", "property": "band gap", "method": {"name": "HSE06, without phonons or spin–orbit coupling", "program": "our DFT code", "known_error": "In our one test on a magnet of a 4d or 5d metal HSE06's gap was about 2 eV wider than the measured one, and in 44 magnetic insulators of 3d metals it missed by 0.7 eV on average."}, "notes": ["Whether the gap is direct is judged in the zone of the magnetic cell, which is twice as large as the crystal's primitive cell and folds its bands.", "Real 4f levels can lie within the gap, and absorb light below it.", "Spin–orbit coupling, which is left out, may change this gap.", "An atomic sphere holds only a third to three quarters of a 4d or 5d ion's spin.", "The remaining notes are on the crystal's structure and ground state.", "Tm is calculated as trivalent, with its 4f electrons held in the core, so their moment and levels are left out. Its PAW file is pslibrary's, regenerated with an added f projector that was set by agreement with VASP.", "Tm's empty 4f level may really lie below the conduction band, and narrow the gap.", "VASP's runs for spin–orbit coupling didn't start from the ground state's filling of the orbitals, and with a U they may have ended in others.", "The gap in r²SCAN+U may be too narrow, but a U on Mo or W can also open a gap in a crystal that is really a metal.", "The ground state's values with spin–orbit coupling are our DFT code's without it, plus the changes that VASP finds in r²SCAN+U, since our DFT code can't add it with our PAW files that hold 4f electrons in the core.", "The magnetic orders were compared without spin–orbit coupling, which is strong on W, and can change which is lowest.", "r²SCAN+U can choose the wrong magnetic order, or give one to a crystal that really has none.", "A U can give moments to a compound with one d electron that really has none, as it does the metal SrVO₃, and VO₂, whose ions really pair."], "caution": "Some of these results are doubtful; see the notes after them.", "values": {"band_gap_eV": 1.22, "gap_type": "indirect", "least_direct_gap_eV": 1.29, "band_gap_with_spin_orbit_eV": null, "sizes_of_the_largest_moments_within_atomic_spheres_μB": {"W": 0.41}}, "structure": {"cell": {"a": 9.914, "b": 5.833, "c": 5.854, "beta": 125.79}, "sites": [["Sr", "4i", 0.2483, 0, 0.7345], ["Tm", "2a", 0, 0, 0], ["W", "2d", 0, 0.5, 0.5], ["O", "4i", 0.269, 0, 0.1881], ["O", "8j", 0.0453, 0.2589, 0.3062]], "relaxed_in": "r²SCAN+U (U = 3 eV on W)", "starting_structure": "a calculated one from the Alexandria database"}, "ground_state": {"method": "r²SCAN+U", "program": "our DFT code", "energy_above_hull_meV_per_atom": 3, "band_gap_eV": 1.33, "band_gap_with_spin_orbit_eV": 1.28, "magnetic_order_without_4f_moments": "antiferromagnetic"}, "notes_on_the_results": {"notes": ["HSE06 can hold up moments and open a false gap in a compound of a 4d or 5d metal that is really a metal, as many ruthenates and molybdates are.", "HSE06 with spin–orbit coupling isn't set up here for magnets. The change that the coupling makes in VASP's r²SCAN+U would leave a gap of 1.18 eV, but what it does to this partly filled shell there needn't hold in HSE06.", "The remaining notes are on the crystal's structure and ground state.", "The lowest calculated mixture of competing phases rests on the fitted energy of W, with which that metal's compounds are usually off by 0.1 eV for each of its atoms, and seldom by over 0.3. Alloys and other metal-rich compounds of W are left out in r²SCAN+U, and one of them might lower the mixture."]}, "run_times": {"this_property": ["Our DFT code, HSE06 single point with band energies, 2 runs (20 atoms, 24 k-points, bands at 5 k-points, spin-polarised): 4.9 to 8.7 min each on 16 vCPUs (Intel Xeon).", "Our DFT code, PBEsol+U single point, 2 runs (20 atoms, 8 k-points, spin-polarised): 25 to 26 s each on 4 vCPUs (Intel Xeon).", "Our DFT code, PBEsol+U search for the lowest filling of the orbitals (20 atoms, 8 k-points, spin-polarised, light settings): 1.9 min on 4 vCPUs (Intel Xeon).", "Together these used 3.8 vCPU-hours."]}}